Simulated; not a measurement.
{"formula": "ScNi9Al2", "space_group": "P4/mmm", "property": "magnetic moments under pressure", "method": {"name": "r²SCAN, from cells of slightly less and more volume with the shape and atoms relaxed, at 0 K", "program": "dft", "known_error": "In our tests of r²SCAN on three strongly magnetic metals, the net moment's fall with pressure was within 12% of the measured one in two of them, but three times too small in YFe₂, and in 29 crystals whose d ln m/d ln V was 1 or more, another meta-GGA found no magnetic order in half, and typically differed by a factor of two in the rest."}, "caution": "The crystal's structure or ground state is in some doubt; see the notes after the results.", "values": {"log_moment_slope_with_log_volume": 1.15, "hydrostatic_bulk_modulus_GPa": 187}, "structure": {"cell": {"a": 3.591, "c": 10.629}, "sites": [["Sc", "1a", 0, 0, 0], ["Ni", "1c", 0.5, 0.5, 0], ["Ni", "2e", 0, 0.5, 0.5], ["Ni", "2h", 0.5, 0.5, 0.3384], ["Ni", "4i", 0, 0.5, 0.1784], ["Al", "2g", 0, 0, 0.3388]], "relaxed_in": "r²SCAN", "starting_structure": "a calculated one from the Alexandria database"}, "ground_state": {"method": "r²SCAN", "program": "dft", "energy_above_hull_meV_per_atom": 12, "magnetic_order": "ferromagnetic"}, "notes_on_the_results": {"notes": ["With 2% less and more volume (steps of 0.02 in ln V), and the shape and atoms relaxed, in the same magnetic order, the pressure changes by +3.90 and −3.56 GPa, which is a bulk modulus of 187 GPa. Each 1% of volume changes a by 0.33% and c by 0.33%.", "The integral of the spin density's size, which is 0.32 μB per atom, changes by −2.25% when squeezed and by +2.34% when stretched, so d ln m/d ln V is 1.15. The net moment changes by −0.034 and +0.035 μB per formula unit.", "The remaining notes are on the crystal's structure and ground state.", "DFT often gives a metal weak moments that the real one lacks, so this one's may not be real."]}, "run_times": {"this_property": ["r²SCAN relaxation in a fixed cell, 7 runs (12 atoms, 600 k-points, spin-polarised): from 13 s (2 steps) to 22 s (3 steps) on 16 vCPUs (AMD EPYC), summing to 2.0 min."]}}